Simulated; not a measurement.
{"material": "amorphous SiO₂/largely crystalline HfO₂ with an oxide layer of 50% Gd and 50% La", "family": "dipole layers between amorphous silica and largely crystalline hafnia", "design": {"dopant": "La", "codopant": "Gd", "share": 50}, "added_cations_1e14_per_cm2": {"Gd": 3.63, "La": 3.63}, "method": "Learned potentials made this structure. NEP89 quenched the two films, and PET-MAD relaxed them, and then, with every mass set to 25 u, melted the middle of the stack at 5000 K, held it at 3200 K for 4.5 ps, cooled it to 1400 K in 9 ps and then to 100 K, and relaxed it. r²SCAN in VASP at 420 eV (PAW, Γ point, dipole correction) then relaxed it for up to 12 steps, towards 0.12 eV/Å. Atoms tagged 0 stayed where the potentials put them, and those tagged 2 moved as one body. A threshold shift is the vacuum step of a blank, which is the same stack with a layer of HfO₂, less this stack's. The learned potential is poor for open 4f shells, so it melted Y in place of Gd, and only the DFT relaxation tells the two apart. There Gd is trivalent, with its 4f electrons held in the core, so their levels are left out of the gap. Our DFT code has no PAW file of Eu, Gd or Yb with 4f in the core, so VASP calculated these cells. The undoped ones are our DFT code's.", "check_against_measurements": "This method missed its check: for six elements, differences between mean shifts were 0.32 V off, where 0.25 was allowed and predicting no change gives 0.44. That supports a large change's direction, and not its size. The other quantities are unchecked. Measured with Gd alone, in other stacks: about −0.35 V from a cap of unknown dose, though +0.11 V without the gate's silicon overlayer (Caraveo-Frescas et al., Applied Physics Letters, 2012).", "limits": "There is no silicon channel, gate metal or fixed charge, and the layer was put at the interface by hand. The potentials have no explicit long-range electrostatics. PET-MAD's energies favour large dipoles more than r²SCAN's do, so it probably exaggerates differences between layers. The slab's free faces can set its gap. The melt's height is fixed by an assumed volume for each oxide, which the added thickness mostly repeats.", "note": "This is one small glass. Its step scatters from glass to glass by 0.6 to 1.2 V, depending on the layer, so only the mean of many is a prediction. A state's shares are of its weight inside VASP's PAW spheres, and another division would give other shares.", "zero_of_the_shifts": "The blank only adds HfO₂ to HfO₂, which should shift nothing, yet its vacuum step lies 0.26 ± 0.05 V from that of the stack with no layer, for an unknown cause. So the zero of these shifts is unsure by about that much, and those from the blank were mostly more negative than the measured ones.", "threshold_shift_of_all_cells_V": {"mean": -0.617, "standard_error": 0.077, "cells": 128, "mean_from_the_stack_with_no_layer": -0.352}, "r2SCAN": {"vacuum_step_hafnia_less_silica_eV": -0.35, "slab_gap_eV": 4.139, "highest_filled_state_shares": {"Si": 0.0, "O": 0.94, "Hf": 0.02, "La": 0.0, "Gd": 0.04}, "lowest_empty_state_shares": {"Si": 0.25, "O": 0.34, "Hf": 0.0, "La": 0.08, "Gd": 0.33}, "threshold_shift_V": -0.271, "largest_force_left_eV_per_angstrom": 0.267, "dopants": {"Gd": {"effective_coordination_number": 4.23, "oxygen_bond_angstrom": 2.235, "share_of_its_oxygens_on_Si": 0.76, "share_of_its_oxygens_on_Hf": 0.29}, "La": {"effective_coordination_number": 5.48, "oxygen_bond_angstrom": 2.41, "share_of_its_oxygens_on_Si": 0.41, "share_of_its_oxygens_on_Hf": 0.68}}, "Si_O_Si_bridges": 38, "oxygens_on_one_Si": 20, "O_O_bonds": 0}, "structure_from_the_learned_potentials": {"cell_angstrom": [10.5, 10.5, 30.0], "elements": "Si O O Si Si O O O O Si O O O Si O Si O Si O O O O Si O Si Si Si Si O O Si O O O Si Si Si Si O O O O Si O O O Si O O O O O O O O Si O O O O O O O O O Si O Si O Si O Si O O O Hf O O Hf O Hf Hf Hf O O Hf Hf O Hf O O O Hf O Hf O O O O O Hf Hf O O Hf O Hf O O O O O O Hf Hf O O Hf O O O O O Hf O Hf O O O Hf O Hf O O O Hf Hf O O Hf O O O O La O La Gd O O O O O Gd O Gd La O Gd La O O O O", "tags": "01111010111010101101110001110011001101001000010100111111110111100010000121221121212121122221121111212221221111211112212212112222221221121211212111111111111111111111", "positions_angstrom": [[6.169, 8.598, 8.747], [0.86, 0.171, 11.688], [9.463, 3.108, 10.067], [9.942, 10.136, 11.226], [5.638, 4.156, 15.371], [3.147, 6.063, 6.988], [6.006, 10.075, 16.976], [7.966, 6.501, 6.244], [5.48, 7.978, 10.052], [7.402, 10.226, 13.013], [5.248, 3.865, 10.664], [3.481, 0.656, 8.407], [6.188, 6.572, 12.253], [1.668, 5.991, 7.678], [6.447, 9.261, 12.115], [1.436, 3.488, 6.379], [2.109, 9.032, 13.47], [3.539, 3.025, 13.739], [7.749, 8.847, 8.938], [10.272, 5.901, 15.377], [5.202, 1.073, 10.421], [1.695, 7.17, 11.807], [9.06, 3.06, 6.724], [9.16, 4.525, 7.369], [2.323, 1.757, 8.595], [9.741, 4.131, 11.358], [7.799, 6.261, 12.195], [1.664, 6.032, 10.661], [2.502, 4.258, 5.366], [5.231, 5.897, 5.588], [8.853, 7.896, 9.653], [8.508, 6.707, 13.57], [0.892, 1.212, 9.117], [1.892, 6.64, 9.158], [5.612, 7.966, 11.655], [0.963, 2.036, 17.384], [6.396, 6.218, 6.732], [2.8, 7.666, 12.936], [6.425, 4.864, 7.669], [9.197, 1.808, 7.758], [8.985, 9.832, 12.57], [5.918, 7.503, 7.587], [6.14, 3.351, 7.092], [2.119, 2.193, 7.043], [5.834, 2.175, 8.161], [2.92, 2.885, 9.572], [3.899, 4.96, 6.015], [3.309, 2.769, 12.101], [10.445, 3.09, 5.784], [4.702, 3.563, 6.343], [3.108, 6.594, 14.035], [2.925, 5.088, 10.952], [0.23, 5.279, 10.772], [4.958, 3.81, 13.916], [4.086, 8.274, 12.115], [3.683, 3.68, 10.785], [8.182, 4.719, 11.65], [9.086, 0.683, 10.241], [7.493, 2.953, 6.209], [2.392, 1.985, 16.706], [8.257, 7.19, 10.961], [10.054, 8.809, 10.252], [10.303, 2.396, 16.329], [9.209, 6.753, 8.576], [0.376, 6.528, 6.757], [5.028, 0.92, 8.826], [7.138, 1.258, 12.667], [9.854, 1.72, 9.24], [5.696, 10.062, 8.326], [9.309, 6.097, 7.127], [1.32, 4.409, 7.738], [6.048, 9.13, 15.647], [7.38, 10.113, 22.817], [5.524, 0.772, 20.698], [2.127, 2.378, 24.582], [5.631, 3.749, 23.107], [9.116, 6.279, 20.896], [1.5, 8.011, 16.105], [3.882, 6.333, 24.21], [2.108, 8.792, 20.913], [2.13, 3.748, 23.109], [8.816, 4.926, 19.403], [9.13, 8.999, 23.11], [7.123, 0.789, 18.843], [5.633, 5.188, 24.633], [5.638, 9.939, 19.125], [0.319, 7.338, 20.558], [7.379, 7.587, 22.625], [0.382, 6.334, 24.21], [0.378, 7.586, 22.625], [9.13, 7.629, 24.583], [5.578, 8.488, 20.889], [2.159, 9.918, 19.159], [5.632, 10.438, 24.632], [2.254, 4.801, 19.266], [3.876, 0.572, 18.667], [0.273, 5.72, 19.141], [7.663, 3.339, 18.933], [2.127, 7.628, 24.585], [2.3, 3.767, 14.358], [2.13, 8.998, 23.111], [7.382, 6.334, 24.209], [3.875, 7.586, 22.626], [7.271, 8.651, 18.904], [0.38, 1.085, 24.207], [0.38, 10.112, 22.819], [0.373, 2.152, 20.53], [2.068, 6.256, 20.77], [9.258, 3.522, 20.957], [0.539, 8.386, 18.774], [0.376, 2.336, 22.623], [4.854, 5.295, 16.232], [7.021, 5.881, 19.628], [0.351, 6.793, 17.252], [7.513, 7.574, 20.552], [9.13, 10.437, 24.633], [3.874, 2.336, 22.624], [7.386, 2.017, 20.417], [0.382, 4.863, 22.82], [2.131, 10.437, 24.634], [2.099, 3.506, 21.001], [5.628, 2.379, 24.578], [2.107, 5.752, 17.399], [3.739, 7.42, 20.502], [2.133, 5.186, 24.634], [3.881, 1.085, 24.208], [9.128, 2.379, 24.579], [3.881, 4.862, 22.819], [5.628, 7.629, 24.581], [9.131, 3.75, 23.107], [9.28, 1.024, 20.228], [7.381, 1.086, 24.206], [3.88, 10.112, 22.82], [0.806, 3.083, 18.703], [3.646, 3.29, 18.937], [5.63, 9.0, 23.109], [3.906, 2.062, 20.48], [7.376, 2.338, 22.622], [5.625, 3.319, 20.89], [8.128, 6.4, 15.714], [9.132, 5.188, 24.633], [9.194, 8.762, 20.95], [7.381, 4.865, 22.817], [8.808, 5.835, 17.527], [0.035, 8.239, 14.352], [5.543, 2.814, 16.299], [5.612, 4.382, 18.412], [4.256, 1.059, 16.334], [4.484, 9.151, 15.237], [9.301, 8.192, 16.274], [6.521, 7.602, 15.896], [0.732, 0.549, 18.124], [3.752, 8.587, 18.83], [0.268, 3.834, 14.767], [7.172, 4.698, 15.219], [3.535, 7.077, 16.075], [3.099, 0.234, 12.231], [3.696, 1.442, 14.151], [6.814, 2.503, 11.008], [8.973, 10.048, 18.201], [7.128, 9.828, 14.566], [4.078, 5.859, 19.37], [2.053, 0.918, 20.52], [10.214, 3.458, 12.697]]}, "structure_after_r2SCAN": {"cell_angstrom": [10.5, 10.5, 30.0], "elements": "Si O O Si Si O O O O Si O O O Si O Si O Si O O O O Si O Si Si Si Si O O Si O O O Si Si Si Si O O O O Si O O O Si O O O O O O O O Si O O O O O O O O O Si O Si O Si O Si O O O Hf O O Hf O Hf Hf Hf O O Hf Hf O Hf O O O Hf O Hf O O O O O Hf Hf O O Hf O Hf O O O O O O Hf Hf O O Hf O O O O O Hf O Hf O O O Hf O Hf O O O Hf Hf O O Hf O O O O La O La Gd O O O O O Gd O Gd La O Gd La O O O O", "tags": "01111010111010101101110001110011001101001000010100111111110111100010000121221121212121122221121111212221221111211112212212112222221221121211212111111111111111111111", "positions_angstrom": [[6.169, 8.598, 8.747], [0.88, 0.104, 11.674], [9.501, 3.138, 9.974], [9.957, 10.096, 11.206], [5.797, 3.762, 15.175], [3.147, 6.063, 6.988], [5.996, 9.579, 16.894], [7.966, 6.501, 6.244], [5.472, 7.955, 10.032], [7.454, 10.061, 13.025], [5.213, 3.846, 10.641], [3.481, 0.656, 8.407], [6.214, 6.481, 12.189], [1.668, 5.991, 7.678], [6.46, 9.172, 12.09], [1.436, 3.488, 6.379], [2.153, 8.904, 13.533], [3.617, 2.792, 13.626], [7.749, 8.847, 8.938], [10.295, 5.529, 15.222], [5.2, 1.05, 10.427], [1.69, 7.14, 11.835], [9.06, 3.06, 6.724], [9.16, 4.525, 7.369], [2.323, 1.757, 8.595], [9.757, 4.096, 11.288], [7.827, 6.201, 12.144], [1.652, 6.028, 10.666], [2.502, 4.258, 5.366], [5.231, 5.897, 5.588], [8.86, 7.897, 9.642], [8.538, 6.581, 13.532], [0.892, 1.212, 9.117], [1.892, 6.64, 9.158], [5.618, 7.884, 11.632], [0.97, 1.463, 17.174], [6.396, 6.218, 6.732], [2.848, 7.55, 12.969], [6.425, 4.864, 7.669], [9.197, 1.808, 7.758], [9.02, 9.712, 12.53], [5.918, 7.503, 7.587], [6.14, 3.351, 7.092], [2.119, 2.193, 7.043], [5.834, 2.175, 8.161], [2.918, 2.921, 9.508], [3.899, 4.96, 6.015], [3.274, 2.645, 12.006], [10.445, 3.09, 5.784], [4.702, 3.563, 6.343], [3.167, 6.385, 13.965], [2.879, 5.047, 10.969], [0.206, 5.303, 10.775], [5.103, 3.493, 13.699], [4.09, 8.148, 12.083], [3.65, 3.654, 10.764], [8.197, 4.663, 11.609], [9.112, 0.692, 10.272], [7.493, 2.953, 6.209], [2.396, 1.406, 16.487], [8.301, 7.172, 10.953], [10.085, 8.808, 10.186], [10.331, 1.861, 16.113], [9.209, 6.753, 8.576], [0.376, 6.528, 6.757], [5.028, 0.92, 8.826], [7.154, 1.108, 12.808], [9.854, 1.72, 9.24], [5.696, 10.062, 8.326], [9.309, 6.097, 7.127], [1.32, 4.409, 7.738], [6.124, 8.748, 15.502], [7.417, 9.537, 22.588], [5.548, 0.219, 20.534], [2.164, 1.802, 24.353], [5.668, 3.173, 22.878], [9.153, 5.715, 20.676], [1.552, 7.566, 16.051], [3.919, 5.757, 23.981], [2.173, 8.234, 20.702], [2.167, 3.172, 22.88], [8.864, 4.351, 19.197], [9.166, 8.423, 22.881], [7.199, 0.176, 18.752], [5.67, 4.612, 24.404], [5.682, 9.388, 18.964], [0.363, 6.732, 20.365], [7.416, 7.011, 22.396], [0.419, 5.758, 23.981], [0.414, 7.01, 22.396], [9.167, 7.053, 24.354], [5.595, 7.919, 20.681], [2.204, 9.37, 18.962], [5.669, 9.862, 24.403], [2.304, 4.241, 19.059], [3.907, 0.012, 18.538], [0.324, 5.133, 18.951], [7.719, 2.766, 18.75], [2.164, 7.052, 24.356], [2.432, 3.519, 14.355], [2.166, 8.422, 22.882], [7.419, 5.758, 23.98], [3.912, 7.01, 22.397], [7.239, 8.026, 18.706], [0.417, 0.509, 23.978], [0.417, 9.536, 22.59], [0.426, 1.614, 20.333], [2.118, 5.698, 20.548], [9.315, 2.985, 20.754], [0.604, 7.81, 18.629], [0.413, 1.76, 22.394], [5.005, 4.865, 16.07], [7.063, 5.276, 19.44], [0.413, 6.272, 17.101], [7.525, 6.967, 20.343], [9.167, 9.861, 24.404], [3.911, 1.76, 22.395], [7.425, 1.466, 20.242], [0.419, 4.287, 22.591], [2.168, 9.861, 24.405], [2.132, 2.955, 20.78], [5.664, 1.803, 24.349], [2.149, 5.229, 17.211], [3.768, 6.866, 20.28], [2.17, 4.61, 24.406], [3.918, 0.509, 23.979], [9.164, 1.803, 24.35], [3.918, 4.286, 22.59], [5.665, 7.053, 24.352], [9.168, 3.174, 22.878], [9.337, 0.49, 20.115], [7.418, 0.51, 23.977], [3.916, 9.536, 22.591], [0.839, 2.513, 18.49], [3.676, 2.715, 18.72], [5.667, 8.424, 22.88], [3.938, 1.484, 20.271], [7.413, 1.762, 22.394], [5.655, 2.757, 20.666], [8.178, 6.03, 15.595], [9.168, 4.612, 24.404], [9.206, 8.185, 20.68], [7.418, 4.289, 22.588], [8.858, 5.329, 17.361], [0.08, 8.007, 14.34], [5.669, 2.391, 16.048], [5.654, 3.81, 18.239], [4.337, 0.62, 16.141], [4.595, 8.873, 14.983], [9.347, 7.74, 16.246], [6.551, 7.201, 15.711], [0.772, -0.03, 17.913], [3.755, 8.0, 18.574], [0.35, 3.439, 14.661], [7.314, 4.32, 14.971], [3.652, 6.665, 16.061], [3.093, 0.054, 12.114], [3.786, 1.2, 13.972], [6.752, 2.499, 11.246], [9.05, 9.398, 18.259], [7.264, 9.504, 14.542], [4.116, 5.3, 19.16], [2.072, 0.366, 20.317], [10.243, 3.316, 12.561]]}, "run_times": ["melt and quench of 2 cells with the learned potential PET-MAD, 64 runs (164 atoms): 2,233 to 5,214 s each on 4 vCPUs (AMD EPYC, Intel Xeon).", "r²SCAN relaxation in VASP, 128 runs (164 atoms): 1,324 to 6,794 s each on 16 vCPUs (AMD EPYC, Intel Xeon).", "HSE06 single point in VASP, 4 runs (164 atoms): 1,535 to 2,508 s each on 16 vCPUs (AMD EPYC)."]}